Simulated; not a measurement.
{"formula": "Zr2Ga2Al", "space_group": "C2/m", "property": "Bader charges", "method": {"name": "r²SCAN, with Bader's analysis of the density", "program": "our DFT code", "known_error": "In our tests on over 100 crystals, our DFT code's and VASP's mean charges of an element differed by 0.01 e in the median, and by about 0.3 e at most, in perchlorates, where our DFT code's match a calculation with all the electrons."}, "notes": ["Sites are numbered by element in the order of the structure's list, and are given only where an element's atoms differ by 0.05 e or more.", "A Bader charge is not an oxidation state: in a salt it's usually smaller, and in an alloy it also counts how the atoms share the space.", "Our own script averages the atoms' charges, and gives any maximum of the density on a bond between two like atoms of a non-metal or metalloid to those atoms.", "Electrons between the atoms, as in an electride, count as an atom's unless the density has a maximum there."], "caution": "The crystal's structure or ground state is in some doubt; see the notes after the results.", "values": {"mean_charges_e": {"Zr": 1.28, "Ga": -1.6, "Al": 0.64}, "charges_of_unlike_sites_e": {"Ga1": -1.65, "Ga2": -1.54}, "mean_basin_volumes_Å3": {"Zr": 16.5, "Ga": 22.8, "Al": 12.8}}, "structure": {"cell": {"a": 10.382, "b": 3.971, "c": 9.883, "beta": 116.11}, "sites": [["Zr", "4i", 0.0114, 0, 0.18], ["Zr", "4i", 0.1913, 0, 0.6097], ["Ga", "4i", 0.3639, 0, 0.9392], ["Ga", "4i", 0.4621, 0, 0.6033], ["Al", "4i", 0.2923, 0, 0.1681]], "relaxed_in": "r²SCAN", "starting_structure": "a calculated one from the Alexandria database"}, "ground_state": {"method": "r²SCAN", "program": "our DFT code", "energy_above_hull_meV_per_atom": 19, "magnetic_order": "none"}, "notes_on_the_results": {"notes": ["The remaining notes are on the crystal's structure and ground state.", "The crystal lies 19 meV per atom above another structure of this formula, one built by analogy with a form of Hf₂Ga₂Al, in space group Fdd2."]}, "run_times": {"this_property": ["Our DFT code, r²SCAN single point with Bader charges (10 atoms, 540 k-points): 24 s on 16 vCPUs (Intel Xeon)."]}}